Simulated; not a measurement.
{"formula": "Cs4ZnBi2", "space_group": "C222_1", "property": "refractive index and optical absorption", "method": {"name": "r²SCAN with spin–orbit coupling, by independent particles, with the shift that would give HSE06's gap without the coupling, and without excitons, local fields or phonons", "program": "dft", "known_error": "In our tests it missed 15 measured gaps of compounds of Tl, Pb or Bi by 0.4 eV on average, mostly too low, and eight refractive indices were 4% too high."}, "notes": ["Each transition is smeared by 0.1 eV, which limits how well an onset is placed.", "The remaining notes are on the crystal's structure and ground state.", "Without spin–orbit coupling, the gap in r²SCAN+rVV10 of a compound of Pb, Bi or Po can be far wider than the real one, as it is in PbTe and Bi₂Te₃.", "With spin–orbit coupling a gap in r²SCAN+rVV10 is usually too narrow, so it needn't be nearer the real one than the gap without."], "caution": "Some of these results are doubtful; see the notes after them.", "structure": {"cell": {"a": 6.778, "b": 11.41, "c": 17.686}, "sites": [["Cs", "4a", 0.0991, 0, 0], ["Cs", "4b", 0, 0.0019, 0.25], ["Cs", "8c", 0.0888, 0.3337, 0.8921], ["Zn", "4b", 0, 0.3366, 0.25], ["Bi", "8c", 0.0954, 0.328, 0.1104]], "relaxed_in": "r²SCAN+rVV10", "starting_structure": "a calculated one, made by putting other elements into a structure from the Materials Project or the Crystallography Open Database and relaxing it with the learned potential PET-OMat"}, "values": {"refractive_index_at_long_wavelengths": 2.66, "electronic_permittivity": 7.08, "refractive_index_at_589_nm": 3.08, "refractive_index_at_589_nm_by_polarisation": {"along a": 3.02, "along b": 2.89, "along c": 3.37}, "birefringence_at_long_wavelengths": 0.618, "birefringence_at_589_nm": 0.475, "abbe_number": null, "onset_of_direct_absorption_at_1_per_μm_eV": 1.21, "onset_above_band_gap_eV": 0.52, "onset_of_direct_absorption_at_10_per_μm_eV": 1.72, "direct_absorption_at_589_nm_per_μm": 17, "efficiency_of_an_ideal_solar_cell_0.5_μm_thick_by_direct_absorption_percent": 15.0}, "ground_state": {"method": "r²SCAN+rVV10", "program": "dft", "energy_above_hull_meV_per_atom": 0, "magnetic_order": "none"}, "notes_on_the_results": {"notes": ["Every transition is moved up by 0.10 eV, which without the coupling would make the least direct gap 1.33 eV, as in HSE06. The coupling narrows r²SCAN's least direct gap by 0.38 eV, to 0.85 eV, which the shift makes 0.94 eV. It narrows r²SCAN's band gap by 0.24 eV, and the same change turns the 0.93 eV in HSE06 into 0.69 eV.", "Some polarisation reaches 1 per μm at 1.14 eV, and at 1.44 eV all of them do, a spread of 0.30 eV. By axis, it is first reached at 1.44 eV along a, 1.44 eV along b and 1.14 eV along c.", "Up to 8 eV, the mean ε₂, smoothed by 0.1 eV, has peaks of 9.4 at 2.7 eV and 4.2 at 5.2 eV.", "Light of 589 nm lies above the direct gap, so the index there is the real part of a complex one, which we haven't tested and which can change fast with the wavelength. The mean index rises by 0.0711 from 656 to 486 nm, for an Abbe number of 29.3, which doesn't count, since the crystal absorbs at or near those wavelengths.", "Sunlight (AM1.5G) offers 60.9 mA/cm² above the band gap of 0.69 eV, of which a film 500 nm thick on a mirror, with no reflection at its front, absorbs 40.6 by direct transitions. With only the radiative loss of a perfect absorber with that gap, a film's efficiency would be 15.0%.", "Without the coupling, by the same functional and shift, absorption would reach 1 per μm at 1.42 eV, which is 0.49 eV above its band gap of 0.93 eV; the spread between polarisations would be 0.39 eV; at 589 nm the absorption would be 16 per μm and the index 3.47; a film's efficiency would be 18.8%.", "The remaining notes are on the crystal's structure and ground state.", "Learned potentials relaxed some other structures of this formula and put them higher, and DFT didn't calculate them, so one may still be lower."]}, "run_times": {"this_property": ["r²SCAN single point, 2 runs (14 atoms): 23 s (16 k-points) and 64 s (72 k-points) on 4 vCPUs (Intel Xeon).", "r²SCAN single point with band energies, 2 runs (14 atoms, 48 k-points): 12 s (bands at 20 k-points) and 15 s (bands at 63 k-points) on 16 vCPUs (AMD EPYC).", "r²SCAN single point with band energies (14 atoms, 48 k-points, bands at 8 k-points): 56 s on 4 vCPUs (Intel Xeon).", "HSE06 single point with band energies (14 atoms, 16 k-points, bands at 5 k-points): 41 s on 32 vCPUs (Intel Xeon).", "r²SCAN+SOC single point with band energies (14 atoms, 24 k-points, with a search for the band edges over many further k-points): 31 s on 16 vCPUs (AMD EPYC).", "r²SCAN+SOC single point with independent-particle optics (14 atoms, 72 k-points, 576-point k-mesh for the optics, 378 bands): 26 min on 16 vCPUs (Intel Xeon).", "r²SCAN single point with independent-particle optics (14 atoms, 72 k-points, 576-point k-mesh for the optics, 189 bands): 3.1 min on 16 vCPUs (Intel Xeon).", "r²SCAN single point with independent-particle optics (14 atoms, 42 k-points, 189 bands, k·p interpolation between the k-points): 4.1 min on 4 vCPUs (Intel Xeon).", "Together these used 8.9 vCPU-hours."]}}